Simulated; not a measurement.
{"formula": "Sc2Te3", "space_group": "P-1", "property": "spin–orbit splittings at the band edges", "method": {"name": "r²SCAN with spin–orbit coupling", "program": "dft", "known_error": "In our tests on 11 semiconductors with no atom heavier than tellurium, r²SCAN's split-off energies were typically 5% under the measured ones (in Carrier and Wei, arXiv:cond-mat/0403409), while its gaps are usually too narrow, and its spin splittings have had only one test against measurement (Sakano et al., arXiv:1205.3005)."}, "notes": ["The bands, and so the gap, were made self-consistent with spin–orbit coupling, with no atom moved.", "The crystal has an inversion, which with time reversal keeps every level twofold, so no band's spins are split.", "Coordinates of k are in the reciprocal axes of the conventional cell.", "The remaining notes are on the crystal's structure and ground state.", "With spin–orbit coupling a gap in r²SCAN+rVV10 is usually too narrow, so it needn't be nearer the real one than the gap without."], "caution": "The crystal's structure or ground state is in some doubt; see the notes after the results.", "values": {"r²SCAN_gap_without_the_coupling_eV": 0.4, "r²SCAN_gap_with_the_coupling_eV": 0.1, "valence_top_at": "Γ", "conduction_bottom_at": "zone-boundary point k = (0.5, 0, −0.5)", "valence_spin_splitting_meV": 0, "valence_spin_splitting_coefficient_α_eV_Å": 0, "conduction_spin_splitting_meV": 0, "conduction_spin_splitting_coefficient_α_eV_Å": 0}, "structure": {"cell": {"a": 7.132, "b": 7.134, "c": 13.719, "alpha": 94.88, "beta": 95.01, "gamma": 120.01}, "sites": [["Sc", "1a", 0, 0, 0], ["Sc", "1h", 0.5, 0.5, 0.5], ["Sc", "2i", 0.0821, 0.7492, 0.2458], ["Sc", "2i", 0.1693, 0.8359, 0.508], ["Sc", "2i", 0.3284, 0.6641, 0], ["Te", "2i", 0.042, 0.3739, 0.1272], ["Te", "2i", 0.1299, 0.1224, 0.3744], ["Te", "2i", 0.206, 0.5338, 0.6255], ["Te", "2i", 0.2926, 0.2917, 0.8751], ["Te", "2i", 0.3761, 0.0423, 0.1249], ["Te", "2i", 0.4507, 0.7869, 0.3745]], "relaxed_in": "r²SCAN+rVV10", "starting_structure": "a calculated one from the Materials Project"}, "ground_state": {"method": "r²SCAN+rVV10", "program": "dft", "energy_above_hull_meV_per_atom": 0, "magnetic_order": "none"}, "notes_on_the_results": {"notes": ["Without the coupling, the valence edge at Γ has three levels within 55 meV. With it, the second pair of levels there lies 35 meV lower than the first, and the third 676 meV lower. The closest fit to one threefold level has a split-off energy of 657 meV. That doesn't count as a value, since without the coupling another level lies 572 meV lower, and the coupling here may be strong enough to mingle the two.", "Without the coupling, the conduction edge isn't a threefold level that lies clear of the other bands, so it gets no split-off energy.", "The remaining notes are on the crystal's structure and ground state.", "The ground state's band edges weren't searched for again with spin–orbit coupling, so its gap with that may be too wide.", "In r²SCAN+rVV10, a gap as narrow as this crystal's is often half the real one, or less."]}, "run_times": {"this_property": ["r²SCAN single point (20 atoms, 24 k-points): 22 s on 4 vCPUs (AMD EPYC).", "r²SCAN single point (20 atoms, 96 k-points): 27 s on 16 vCPUs (AMD EPYC).", "r²SCAN single point with band energies, 2 runs (20 atoms, 60 k-points): 25 s (bands at 43 k-points) and 47 s (bands at 138 k-points) on 16 vCPUs (AMD EPYC).", "r²SCAN+SOC single point with band energies (20 atoms, 32 k-points, with a search for the band edges over many further k-points): 50 s on 16 vCPUs (AMD EPYC).", "Together these used 41 vCPU-minutes."]}}